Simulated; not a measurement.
{"formula": "La2Bi7O14", "space_group": "P1", "property": "relaxed structure and formation energy", "method": {"name": "r²SCAN", "program": "dft", "known_error": "On layered and molecular crystals in our tests, it missed measured formation enthalpies by 0.09 eV per atom on average, and without dispersion forces made volumes 4% too large. Its competing phases and elements may have used any of our builds. Put on one zero, their energies agreed within 0.13 meV per atom in nine of ten, but about one magnetic run in fifty ended in another state."}, "notes": ["DFT took every step of the relaxation. No distortion of lower symmetry was looked for, except any that an order of spins or orbitals brings, so the crystal may be unstable against one.", "The values with spin–orbit coupling rest on a further run, with no atom moved and the spins started along c. All the others leave it out. In our tests on four compounds of Pb, formation energies lay 0.12 eV per atom below measured enthalpies on average without the coupling, and 0.03 below with it.", "The hull is built from a list of measured and predicted phases of these elements, in the same method. Most of those were relaxed by a learned potential and then loosely by DFT, which in a few left the potential's cell as it was.", "Without spin–orbit coupling, which lowers free atoms of Tl, Pb, Bi and Po, the cohesive energy is too high.", "A label such as La1 counts that element's sites, in the structure's order.", "The formation energy is relative to double hcp La, rhombohedral Bi and O₂ molecules.", "Its gap is called direct or indirect in the zone of the magnetic cell, which is twice as large as the crystal's primitive cell and folds its bands.", "r²SCAN can choose the wrong magnetic order, or give one to a crystal that really has none."], "caution": "Some of these results are doubtful; see the notes after them.", "values": {"formation_energy_eV_per_atom": -1.758, "energy_above_hull_meV_per_atom": 66, "cohesive_energy_eV_per_atom": 4.52, "band_gap_eV": 0.47, "gap_is_direct": false, "least_direct_gap_eV": 0.59, "density_g_per_cm3": 7.9, "volume_Å3_per_atom": 17.96, "magnetic_order": "antiferromagnetic", "kind_of_order_is_decided_in_this_method": true, "net_moment_μB_per_formula_unit": 0.0, "formation_energy_with_spin_orbit_eV_per_atom": -1.63, "band_gap_with_spin_orbit_eV": 0.43, "dimensions_of_bonding": 2, "is_polar": true, "nearest_neighbours_Å": {"Bi–O": 2.05, "La–O": 2.31}, "neighbours": {"La1": "7 O at 2.31 to 2.67 Å", "La2": "8 O at 2.38 to 2.81 Å", "Bi1": "6 O (5 at 2.15 to 2.40 and 1 at 2.81 Å)", "Bi2 and Bi4": "4 O at 2.05 to 2.40 Å [BiO₄, all to one side, with angles of 73 to 163°]", "Bi3": "5 O at 2.10 to 2.26 Å", "Bi5": "5 O (4 at 2.17 to 2.29 and 1 at 2.96 Å) [1 more O at 3.14 Å]", "Bi6": "5 O at 2.06 to 2.44 Å", "Bi7": "5 O (4 at 2.06 to 2.36 and 1 at 2.83 Å)", "O1 and O13": "1 Bi at 2.06 Å and 2 La at 2.31 to 2.56 Å", "O2": "2 Bi at 2.15 and 2.96 Å and 2 La at 2.38 and 2.39 Å", "O3": "3 Bi (1 at 2.26, 1 at 2.29 and 1 at 2.40 Å) and 1 La at 2.51 Å", "O4": "2 Bi at 2.11 and 2.20 Å (136° apart) and 1 La at 2.51 Å", "O5": "3 Bi (1 at 2.05, 1 at 2.32 and 1 at 2.81 Å, the nearest two 137° apart)", "O6, O8 and O11": "2 Bi at 2.10 to 2.29 Å (109 to 119° apart) and 2 La at 2.60 to 2.75 Å", "O7": "3 Bi (1 at 2.23, 1 at 2.24 and 1 at 2.39 Å) and 1 La at 2.81 Å", "O9": "3 Bi (1 at 2.10, 1 at 2.20 and 1 at 2.83 Å, the nearest two 142° apart)", "O10": "3 Bi (1 at 2.19, 1 at 2.28 and 1 at 2.44 Å)", "O12": "4 Bi at 2.26 to 2.40 Å", "O14": "3 Bi (1 at 2.15, 1 at 2.26 and 1 at 2.40 Å)"}, "shortest_distances_of_other_pairs_Å": {"Bi–Bi": 3.49, "La–Bi": 3.6}, "lowest_mixture_of_other_formulas": [{"formula": "La3Bi5O12", "space_group": "I-43m", "share_of_atoms": 0.58, "formation_energy_eV_per_atom": -2.251, "structure_is_by_analogy": true}, {"formula": "Bi4O7", "space_group": "P-1", "share_of_atoms": 0.239, "formation_energy_eV_per_atom": -1.197, "structure_is_from": "the Materials Project"}, {"formula": "Bi2O3", "space_group": "P2_1/c", "share_of_atoms": 0.181, "formation_energy_eV_per_atom": -1.284, "structure_is_from": "the Materials Project"}], "energy_above_that_mixture_meV_per_atom": 66}, "structure": {"cell": {"a": 6.978, "b": 7.116, "c": 10.095, "alpha": 71.86, "beta": 73.38, "gamma": 61.55}, "sites": [["La", "1a", 0, 0, 0], ["La", "1a", 0.318, 0.3421, 0.0219], ["Bi", "1a", 0.1508, 0.7913, 0.6849], ["Bi", "1a", 0.3049, 0.524, 0.34], ["Bi", "1a", 0.4377, 0.0821, 0.7004], ["Bi", "1a", 0.5924, 0.8706, 0.3534], ["Bi", "1a", 0.6344, 0.7026, 0.0411], ["Bi", "1a", 0.7266, 0.3727, 0.6942], ["Bi", "1a", 0.935, 0.2373, 0.3373], ["O", "1a", 0.0113, 0.2114, 0.129], ["O", "1a", 0.0763, 0.6931, 0.91], ["O", "1a", 0.0915, 0.108, 0.7369], ["O", "1a", 0.1048, 0.4377, 0.2566], ["O", "1a", 0.2622, 0.9409, 0.3944], ["O", "1a", 0.3329, 0.6561, 0.1171], ["O", "1a", 0.3818, 0.4073, 0.7261], ["O", "1a", 0.3825, 0.0127, 0.9224], ["O", "1a", 0.5418, 0.197, 0.3612], ["O", "1a", 0.4936, 0.7638, 0.6761], ["O", "1a", 0.6279, 0.9651, 0.1244], ["O", "1a", 0.627, 0.5673, 0.2757], ["O", "1a", 0.6834, 0.3326, 0.9098], ["O", "1a", 0.7661, 0.0383, 0.6947]], "relaxed_in": "r²SCAN", "before_relaxation": {"source": "a calculated one from the Alexandria database", "space_group": "P1", "cell": {"a": 7.044, "b": 7.188, "c": 10.206, "alpha": 71.6, "beta": 71.96, "gamma": 61.19}, "sites": [["La", "1a", 0, 0, 0], ["La", "1a", 0.3106, 0.3378, 0.0243], ["Bi", "1a", 0.1515, 0.7867, 0.6886], ["Bi", "1a", 0.2871, 0.5279, 0.3534], ["Bi", "1a", 0.4459, 0.0786, 0.691], ["Bi", "1a", 0.5754, 0.8641, 0.3674], ["Bi", "1a", 0.6238, 0.7094, 0.0479], ["Bi", "1a", 0.7297, 0.3659, 0.6945], ["Bi", "1a", 0.9269, 0.2281, 0.3449], ["O", "1a", 0.0007, 0.2078, 0.1323], ["O", "1a", 0.0676, 0.6893, 0.9218], ["O", "1a", 0.0949, 0.1026, 0.7403], ["O", "1a", 0.1206, 0.4086, 0.2658], ["O", "1a", 0.2422, 0.9183, 0.4126], ["O", "1a", 0.3215, 0.6573, 0.1275], ["O", "1a", 0.3822, 0.4046, 0.7207], ["O", "1a", 0.3834, 0.0078, 0.9251], ["O", "1a", 0.5042, 0.1838, 0.4221], ["O", "1a", 0.5101, 0.7578, 0.6557], ["O", "1a", 0.6117, 0.9722, 0.1345], ["O", "1a", 0.616, 0.5577, 0.2911], ["O", "1a", 0.6753, 0.3287, 0.9134], ["O", "1a", 0.7801, 0.0297, 0.6821]]}}, "notes_on_the_results": {"notes": ["The crystal's relaxation moved far from the starting structure.", "Through its 7 O, La1 shares edges with 3 La and 5 Bi, and corners with 3 Bi. Through its 8 O, La2 shares edges with 3 La and 6 Bi, and corners with 3 Bi. Through its 4 to 6 O, each Bi shares edges with 0 to 3 La and 1 to 3 Bi, and corners with 0 to 2 La and 2 to 6 Bi (Bi–O–Bi 103 to 150°).", "The strongest bonds, judged by their lengths, form layers, and the shortest contact between those is Bi–O at 2.81 Å.", "Learned potentials relaxed some other structures of this formula and put them higher, and DFT didn't calculate them, so one may still be lower.", "Spin–orbit coupling changes the gap by at most a third, and on average narrows the direct gaps by under a third of the least one, so the bands are taken not to be inverted by it. Its band edges weren't searched for again with spin–orbit coupling, so its gap with that may be too wide.", "In r²SCAN, a gap as narrow as this crystal's is often half the real one, or less."]}, "run_times": {"relaxation_and_ground_state": ["The learned potential PET-MAD, first guess at the structure, which DFT may not use (23 atoms): 20 s on 4 vCPUs (AMD EPYC).", "r²SCAN single point, 35 runs: from 16 s (23 atoms, 32 k-points, light settings) to 3.7 min (46 atoms, 16 k-points, spin-polarised, light settings) on 4 vCPUs, summing to 45 min.", "r²SCAN single point, 31 runs: from 10 s (23 atoms, 32 k-points, light settings) to 53 s (23 atoms, 144 k-points, spin-polarised) on 16 vCPUs, summing to 13 min.", "r²SCAN single point, 7 runs (spin-polarised): from 3 s (46 atoms, 16 k-points, light settings) to 5 s (23 atoms, 144 k-points) on one H100 GPU, summing to 27 s.", "r²SCAN relaxation, 6 runs (spin-polarised): from 5 s (23 atoms, 108 k-points, 2 steps) to 14 s (46 atoms, 54 k-points, 9 steps) on one H100 GPU, summing to 55 s.", "r²SCAN relaxation, 3 runs (23 atoms, spin-polarised): from 87 s to 1.8 min (both of those: 108 k-points, 2 steps) on 16 vCPUs, summing to 4.9 min.", "r²SCAN single point with band energies (46 atoms, 54 k-points, bands at 112 k-points, spin-polarised): 11 s on one H100 GPU.", "r²SCAN single point with band energies, 2 runs (46 atoms, 54 k-points, spin-polarised): 2.1 min (bands at 15 k-points) and 2.5 min (bands at 53 k-points) on 16 vCPUs (AMD EPYC).", "r²SCAN single point with band energies (46 atoms, 18 k-points, bands at 13 k-points, spin-polarised): 2.3 min on 4 vCPUs (Intel Xeon 6975P-C).", "r²SCAN+SOC single point with band energies (46 atoms, 18 k-points, bands at 13 k-points): 67 s on one H100 GPU.", "Together these used 9.1 vCPU-hours and 2.7 min of an H100."]}}